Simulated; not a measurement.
{"formula": "Ba3SrRu2O9", "space_group": "C2/c", "property": "magnetic ordering temperature, exchange couplings and magnons", "method": {"name": "r²SCAN linear response, with a classical Monte Carlo", "program": "The DFT code and UppASD 6.0.2", "known_error": "On insulators it came within a fifth of the measured ordering temperature for 10 of 16 in our first test, but within a quarter for only 3 of 11 in a second, where it gave 0.5 to 5 times the measured one."}, "notes": ["These values belong to the calculated collinear order, which may well not be the real one, and another order would have others.", "The spins are turned slightly, with all the electrons free to relax, and the energy is mapped on E = −Σ J e·e over pairs of unit vectors, so a positive J favours parallel spins.", "The response is on a k-mesh of 42 points, with 312 empty bands and a smearing of 0.05 eV.", "The model leaves out anisotropy, which can hold a collinear order against a small gain.", "The Curie–Weiss temperature is much rougher than an ordering temperature, and can have the wrong sign where couplings compete.", "A coupling's neighbours are the number of such pairs that an atom of its first site has, on average.", "With the same couplings, quantum spins S would have mean-field and Curie–Weiss temperatures (S + 1)/S times as large as these classical ones.", "An element's sites are numbered as they come in the structure.", "The remaining notes are on the crystal's structure and ground state.", "r²SCAN can choose the wrong magnetic order, or give one to a crystal that really has none."], "caution": "Some of these results are doubtful; see the notes after them.", "structure": {"cell": {"a": 5.999, "b": 10.322, "c": 15.073, "beta": 92.1}, "sites": [["Ba", "4e", 0, 0.0071, 0.25], ["Ba", "8f", 0.01, 0.3346, 0.6025], ["Sr", "4a", 0, 0, 0], ["Ru", "8f", 0.0224, 0.3333, 0.1608], ["O", "4e", 0, 0.485, 0.25], ["O", "8f", 0.0492, 0.1759, 0.0995], ["O", "8f", 0.1785, 0.4057, 0.4241], ["O", "8f", 0.222, 0.2613, 0.2638], ["O", "8f", 0.2249, 0.0935, 0.8908]], "relaxed_in": "r²SCAN", "starting_structure": "a calculated one from the Materials Project"}, "values": {"neel_temperature_K": null, "mean_field_temperature_K": null, "curie_weiss_temperature_K": -293, "model_keeps_the_order": false, "magnon_bandwidth_meV": null, "mean_spins_with_what_they_induce_μB": {"Ru": 2.82}, "chief_couplings": [{"pair": "Ru–Ru", "distance_Å": 2.71, "neighbours": 1, "spins": "opposed", "J_meV": -50.2}, {"pair": "Ru–Ru", "distance_Å": 5.9, "neighbours": 1, "spins": "opposed", "J_meV": -3.4}, {"pair": "Ru–Ru", "distance_Å": 5.94, "neighbours": 1, "spins": "opposed", "J_meV": -5.4}, {"pair": "Ru–Ru", "distance_Å": 5.97, "neighbours": 4, "spins": "parallel", "J_meV": -1.7}, {"pair": "Ru–Ru", "distance_Å": 6.0, "neighbours": 1, "spins": "opposed", "J_meV": -5.4}, {"pair": "Ru–Ru", "distance_Å": 6.0, "neighbours": 2, "spins": "parallel", "J_meV": -1.4}]}, "ground_state": {"method": "r²SCAN", "program": "dft", "energy_above_hull_meV_per_atom": 0, "magnetic_order": "antiferromagnetic"}, "notes_on_the_results": {"notes": ["In this calculation it is an insulator. The moments on O2 (0.17 μB), O3 (0.19 μB) and O5 (0.18 μB) count as induced, and not as spins.", "All of one atom's couplings add up to: Ru +57.0 meV. In such a sum each counts as positive where it favours this order. The model fades them out between 7 and 14 Å, and each sum is of the faded ones, though the chief couplings are given whole. In the model, parallel spins lie 66 meV per spin above this order, with the structure held.", "Cooled in UppASD, the model ends in a spiral or canted state, 0.81 meV per spin below this order. That gain is 2.8% of the cooled state's energy. In that state the Ru–Ru pairs at 5.94 Å that are opposed in this order have a mean cosine of −0.55, and the Ru–Ru pairs at 5.97 Å that are parallel in this order have a mean cosine of −0.08.", "In a classical Monte Carlo (UppASD) the cooled state orders at 23 K, against 227 K in mean field. Since that state isn't the collinear order that was calculated, neither of its temperatures is given as a value. Couplings from small turns may not hold so far from the calculated order, so they suggest only that turning some spins would lower it. Many other orders have almost the same energy, and the order in which the simulated sample began may only be frozen in, so the Monte Carlo's figure is an upper bound.", "The remaining notes are on the crystal's structure and ground state.", "Without a U, the gap in r²SCAN of a compound with moments on an open d shell can be several times too narrow.", "The ground state leaves out spin–orbit coupling, which is strong on Ru, and can change or remove the moments, and with them the order and any gap."]}, "run_times": {"this_property": ["r²SCAN single point (30 atoms, 45 k-points, spin-polarised, light settings): 19 s on 16 vCPUs (AMD EPYC).", "r²SCAN single point with exchange couplings (30 atoms, 42 k-points, spin-polarised): 7.4 min on 16 vCPUs (AMD EPYC).", "UppASD, classical Heisenberg Monte Carlo temperature scan with the model's ground state (4 spins and 194 couplings per cell, supercells of some thousands of spins): 29 s on 16 vCPUs (AMD EPYC).", "Together these used 2.2 vCPU-hours."]}}